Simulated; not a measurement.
{"formula": "BaCu2ZrS4", "space_group": "I222", "property": "Raman spectrum", "method": {"name": "harmonic modes at Γ, from force constants, Born charges and Raman tensors by perturbation theory in r²SCAN, with Placzek's formula for a powder's areas at 532 nm and 300 K, off resonance", "program": "The DFT code, with our own scripts for the modes, their symmetries and their areas", "known_error": "In our tests on 40 insulators, half of 110 measured Raman lines were met within 1.4%, and nine in ten within 7%; the line of largest area was the one that is measured strongest in 8 of 10 crystals (whose spectra we took from memory), and no efficiency was set against a measured one."}, "notes": ["Strongest means of largest area. Widths aren't calculated, and a narrow line may stand taller.", "Only a few kinds of bond are examined in naming a mode's motion, so it may also stretch others.", "Copper's filled 3d levels lie too high in r²SCAN, which often makes the gap far too narrow, so the electrons' response may be several times too large.", "Stability away from Γ wasn't calculated.", "The remaining notes are on the crystal's structure and ground state.", "r²SCAN puts Cu's and Ag's filled d levels too high, so such a compound's gap is typically 0.6 to 1.1 eV too narrow, and can close."], "caution": "Some of these results are doubtful; see the notes after them.", "structure": {"cell": {"a": 6.176, "b": 7.505, "c": 8.335}, "sites": [["Ba", "2a", 0, 0, 0], ["Cu", "4j", 0, 0.5, 0.1497], ["Zr", "2c", 0, 0, 0.5], ["S", "8k", 0.2252, 0.1794, 0.3236]], "relaxed_in": "r²SCAN", "starting_structure": "a calculated one from the Alexandria database"}, "values": {"lines_allowed_by_symmetry": 21, "strongest_line_cm-1": 348, "strongest_line_percent_of_area": 49, "strongest_line_efficiency_1e-9_per_cm_per_sr": 2500, "total_efficiency_1e-9_per_cm_per_sr": 5100, "lines": [{"frequency_cm-1": 29, "symmetry": "B3", "area_percent_of_strongest": null, "kinetic_energy_and_motion": "Cu 90%"}, {"frequency_cm-1": 38, "symmetry": "B2", "area_percent_of_strongest": null, "kinetic_energy_and_motion": "Cu 75%"}, {"frequency_cm-1": 51, "symmetry": "B3", "area_percent_of_strongest": 18, "kinetic_energy_and_motion": "Ba 60%, S 21%"}, {"frequency_cm-1": 58, "symmetry": "B1", "area_percent_of_strongest": 1, "kinetic_energy_and_motion": "Cu 72%, Ba 16%"}, {"frequency_cm-1": 74, "symmetry": "B2", "area_percent_of_strongest": 1, "kinetic_energy_and_motion": "Ba 62%, Cu 21%"}, {"frequency_cm-1": 111, "symmetry": "B1", "area_percent_of_strongest": "<1", "kinetic_energy_and_motion": "Ba 53%, Zr 26%, S 20%"}, {"frequency_cm-1": 115, "symmetry": "B2", "area_percent_of_strongest": "<1", "kinetic_energy_and_motion": "Zr 34%, Cu 33%, S 32%"}, {"frequency_cm-1": 134, "symmetry": "B3", "area_percent_of_strongest": 20, "kinetic_energy_and_motion": "Zr 48%, S 26%, Cu 26%"}, {"frequency_cm-1": 141, "symmetry": "A", "area_percent_of_strongest": 6, "kinetic_energy_and_motion": "Cu 94%"}, {"frequency_cm-1": 142, "symmetry": "B3", "area_percent_of_strongest": 3, "kinetic_energy_and_motion": "S 89%"}, {"frequency_cm-1": 157, "symmetry": "B2", "area_percent_of_strongest": 1, "kinetic_energy_and_motion": "S 87%"}, {"frequency_cm-1": 163, "symmetry": "A", "area_percent_of_strongest": 15, "kinetic_energy_and_motion": "S 95%"}, {"frequency_cm-1": 180, "symmetry": "B1", "area_percent_of_strongest": "<1", "kinetic_energy_and_motion": "S 80%, Zr 18%"}, {"frequency_cm-1": 284, "symmetry": "A", "area_percent_of_strongest": 26, "kinetic_energy_and_motion": "S 99%; stretches Cu–S"}, {"frequency_cm-1": 299, "symmetry": "B1", "area_percent_of_strongest": 4, "kinetic_energy_and_motion": "S 98%; stretches Cu–S"}, {"frequency_cm-1": 345, "symmetry": "B3", "area_percent_of_strongest": 1, "kinetic_energy_and_motion": "S 63%, Zr 19%, Cu 18%; stretches Cu–S"}, {"frequency_cm-1": 348, "symmetry": "A", "area_percent_of_strongest": 100, "kinetic_energy_and_motion": "S 100%"}, {"frequency_cm-1": 349, "symmetry": "B2", "area_percent_of_strongest": 1, "kinetic_energy_and_motion": "S 61%, Zr 25%"}, {"frequency_cm-1": 358, "symmetry": "B1", "area_percent_of_strongest": 1, "kinetic_energy_and_motion": "S 69%, Zr 31%"}, {"frequency_cm-1": 362, "symmetry": "B2", "area_percent_of_strongest": 2, "kinetic_energy_and_motion": "S 66%, Cu 28%; stretches Cu–S"}, {"frequency_cm-1": 365, "symmetry": "B3", "area_percent_of_strongest": 4, "kinetic_energy_and_motion": "S 67%, Cu 25%; stretches Cu–S"}], "optical_modes_by_where_symmetry_allows_them": {"Raman": "4A", "Raman and infrared": "5B1 + 6B2 + 6B3"}, "mean_electronic_permittivity": 6.23}, "ground_state": {"method": "r²SCAN", "program": "dft", "energy_above_hull_meV_per_atom": 93, "magnetic_order": "none"}, "notes_on_the_results": {"notes": ["Its lines under 50 cm⁻¹ aren't counted among the strongest, in the shares or in the efficiencies. They lie close to the laser's own line, and their areas go nearly as the inverse square of an unsure frequency. As calculated, and in percent of the strongest line above 50 cm⁻¹, those areas are 834 at 29 and 38 at 38 cm⁻¹.", "In the vibration at 348 cm⁻¹, with the largest move of an atom taken as 0.1 Å, the first-order changes of length include +0.10 Å for Zr–S (2.43 Å long) and −0.04 to 0.00 Å for Ba–S (3.29 to 3.32 Å long, and changing most at 3.29).", "With a least direct gap of only 1.59 eV in r²SCAN, the Raman strengths are rough, and in our test a gap of 1.2 eV gave ZnO the wrong strongest line. They grow fast as a gap narrows, so any error in the gap shows in them, and a laser of 2.33 eV that is near the real gap, or above it, gives other strengths, by resonance.", "Polar modes are given at their transverse frequencies, with only the Raman area that is scattered within about 15 cm⁻¹ of those. Their longitudinal and oblique waves scatter at other frequencies, up to 388 cm⁻¹, and are left out of the lines, the total and the shares."]}, "run_times": {"this_property": ["r²SCAN DFPT Γ-point phonons, permittivity and Born charges with their ground state (8 atoms, 96 k-points, further k-points of its own for the field's response): 41 s on 16 vCPUs (Intel Xeon).", "r²SCAN DFPT Γ-point phonons with their ground state (8 atoms, 320 k-points): 2.1 min on 16 vCPUs (Intel Xeon).", "r²SCAN DFPT Raman tensors and χ⁽²⁾ with their ground state (8 atoms, 4×4×4 k-mesh, 6×6×6 k-mesh for the density and further k-points of its own for the field's response): 66 s on 16 vCPUs (Intel Xeon).", "Together these used 63 vCPU-minutes."]}}